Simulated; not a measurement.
{"formula": "CuIrTeO6", "space_group": "P-31c", "property": "magnetic ground state among collinear orders", "method": {"name": "r²SCAN", "program": "The DFT code, and the DFT code for spin–orbit coupling, in r²SCAN's locally collinear form", "known_error": "On oxides and halides that come out as metals without a U in our tests, it told rightly whether a magnet has a net moment or is an antiferromagnet in 25 of 44, and gave moments to 32 of 38 that have no magnetic order. Its competing phases and elements may have used any of our builds. Put on one zero, their energies agreed within 0.13 meV per atom in nine of ten, but about one magnetic run in fifty ended in another state."}, "notes": ["The moments are spins alone, and a site's is that within a sphere whose radius is about 0.4 of its atom's shortest bond. That holds only a third to three quarters of a 4d or 5d ion's spin.", "The values with spin–orbit coupling rest on a further run, with no atom moved and the spins started along c. All the others leave it out.", "r²SCAN binds monovalent Cu in oxides too weakly against divalent Cu and the metal, by about 0.1 eV for each Cu atom in our test against measurement. So it makes Cu₂O unstable against CuO and Cu, though the real one is stable.", "Without a U, r²SCAN can turn an insulating oxide or halide with moments into a metal.", "The magnetic orders were compared without spin–orbit coupling, which is strong on Ir, and can change which is lowest.", "r²SCAN can give a metal moments that are too large, or that the real one lacks, and can choose the wrong order."], "caution": "Some of these results are doubtful; see the notes after them.", "structure": {"cell": {"a": 5.143, "c": 8.775}, "sites": [["Cu", "2b", 0, 0, 0], ["Ir", "2c", "1/3", "2/3", 0.25], ["Te", "2d", "2/3", "1/3", 0.25], ["O", "12i", -0.0034, 0.348, 0.1308]], "relaxed_in": "r²SCAN", "starting_structure": "a calculated one from the Alexandria database"}, "values": {"magnetic_order": "ferromagnetic", "kind_of_order_is_decided_in_this_method": false, "net_moment_μB_per_formula_unit": 2.0, "magnetisation_T": 0.23, "site_moments_μB": {"Cu": 0.63, "Ir": 0.52, "O": 0.1}, "spin_polarisation_at_fermi_level_percent": -100, "whole_band_gap_of_the_insulating_spin_eV": 1.82, "with_spin_orbit": {"sizes_of_spin_moments_μB": {"Cu": 0.62, "Ir": 0.4}, "net_spin_moment_μB_per_formula_unit": 1.71}, "without_it_on_the_same_k_points": {"sizes_of_spin_moments_μB": {"Cu": 0.64, "Ir": 0.52}, "net_spin_moment_μB_per_formula_unit": 2.0}, "list_of_orders": [{"order": "parallel spins", "energy_meV_per_magnetic_atom": 0}, {"order": "spins opposed in 1/6 of the Cu–Ir pairs at 3.69 Å, 1/3 of the Cu–Cu pairs at 5.14 Å and 1/3 of the Ir–Ir pairs at 5.30 Å", "energy_meV_per_magnetic_atom": 21}, {"order": "spins opposed in half of the Cu–Ir pairs at 3.69 Å, none of the Cu–Cu pairs at 5.14 Å and all of the Ir–Ir pairs at 5.30 Å", "energy_meV_per_magnetic_atom": 31}]}, "ground_state": {"method": "r²SCAN", "program": "The DFT code, and the DFT code for spin–orbit coupling, in r²SCAN's locally collinear form", "energy_above_hull_meV_per_atom": 93}, "notes_on_the_results": {"notes": ["By their coarse meshes of k-points, the list's energies can be several meV off.", "The polarisation is averaged over about 0.1 eV, and is negative since it favours the minority spin.", "The magnetic order is undecided, since the lowest states are too close to rank with confidence. One of them has opposed spins and no net moment, and the values are for another.", "This is the lowest state found from 11 collinear starts. The list's distances and energies, per Cu or Ir atom, are from rougher runs with fewer k-points, on the structure relaxed from parallel spins. With the two compared states relaxed and with the full k-points, the best other state lies 3.3 meV per Cu or Ir atom higher. The best other state turns over less often than the simplest orders do, as with two layers up and two down, or unevenly, as with one spin in four. Against parallel spins, the lowest of the simplest lies at +26 meV per Cu or Ir atom with the full k-points. The list leaves out further states, from +41 up.", "The best other state, which lay at +21 meV per Cu or Ir atom in the rougher runs, has relaxed into a structure that differs from the ground state's by a strain of up to 5.3% and shifts of up to 0.10 Å. A start with parallel spins that is relaxed from there reaches no clearly lower form.", "The Cu and Ir ions lie on a symmetry axis and, by a rough count from the net moment, may have their d level partly filled, and no run started from a Jahn–Teller distortion that alternates from ion to ion. So r²SCAN could have missed a gap that needs such a distortion, or an order of the orbitals or charges.", "It is a half-metal, with its gap in the majority spin.", "Spin–orbit coupling takes the ground state's density of states at the Fermi level from 0.38 to 0.45 per eV per atom.", "With spin–orbit coupling, Ir's spin density can point many ways within each atom, and r²SCAN has no unique form for that. The run with it takes the locally collinear form, which follows the spin's direction at each point. The gap and Ir's spin can depend strongly on that choice, and on the code. The projected form, which is the DFT code's default and takes only the spin along one axis, tends to give narrower gaps, and the multicollinear form wider ones. None is known to be the most accurate.", "The integral of the spin density's size, whatever its direction, is 1.87 μB per formula unit with the coupling and 2.09 without it."]}}